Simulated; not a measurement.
{"formula": "Ni4B3", "space_group": "C2/c", "property": "dilute substitutional solute", "of": {"solute": "P"}, "method": {"name": "r²SCAN supercell, relaxed in a fixed cell and corrected for its strain", "program": "dft", "known_error": "In pure non-magnetic metals, plain r²SCAN missed 22 measured heats of solution by 0.13 eV on average and up to 0.5, 32 changes of volume by 0.6 Å³ and up to 3.8, with transition metals' the worst, and 18 bindings with a vacancy by 0.07 eV and up to 0.2, and all three heats at saturation were 0.3 to 0.7 eV too high; no compound was checked."}, "notes": ["One atom of P took the place of one of B or Ni in a supercell of 84 atoms that repeats every 9.3 Å, and the atoms were relaxed in the fixed cell. Each of four unlike sites was calculated.", "An element's sites are numbered in the order in which the structure lists them."], "values": {"replaces": "B", "site": ["B", "4e", 0, 0.919, 0.25], "heat_of_solution_from_its_element_eV": 0.22, "chemical_potential_of_the_replaced_atom_for_that_heat_from_its_element_eV": -0.23, "heat_of_solution_at_saturation_eV": 1.27, "change_of_volume_Å3_per_solute_atom": 5.3}, "structure": {"cell": {"a": 6.302, "b": 4.856, "c": 7.796, "beta": 101.69}, "sites": [["Ni", "8f", 0.0455, 0.2478, 0.4959], ["Ni", "8f", 0.207, 0.4288, 0.7914], ["B", "4e", 0, 0.919, 0.25], ["B", "8f", 0.2353, 0.0759, 0.9399]], "relaxed_in": "r²SCAN", "starting_structure": "a measured one from the Crystallography Open Database"}, "ground_state": {"method": "r²SCAN", "program": "dft", "energy_above_hull_meV_per_atom": 0, "magnetic_order": "none"}, "notes_on_the_results": {"notes": ["Its heat of solution on B1 is 0.22 eV, counted from black P (space group Cmce; measured enthalpies usually start from red P or else from white P, which lies higher). That is for the growth of the host that favours the solute most, with a chemical potential, counted from the element at 0 K, of −0.23 eV for B, in equilibrium with solid Ni₂B from the Materials Project. The heat would be 0.65 eV on B2, 2.29 eV on Ni2 and 2.62 eV on Ni1, in the growth that favours each. So those differences needn't be site preferences. The P prefers the site of B1 to that of Ni2 by 2.23 eV where the host is grown poorest in B, and the site of B1 to that of Ni2 by 1.84 eV where it is poorest in Ni. At saturation the heat on B1 is 1.27 eV, with chemical potentials, counted from the elements at 0 K, of −1.03 eV for P and −0.21 eV for B, in equilibrium with solid B₆P from the Materials Project and solid Ni₆BP₂ (structure by analogy). That heat depends on how stable solid Ni₆BP₂ really is, for which only a predicted structure was used. The higher the heat at saturation, the less dissolves.", "With the P on B1, relaxing moves the nearest atoms: 2 B by 0.15 Å outwards; 6 Ni by 0.06 Å outwards on average. The P ends 0.15 Å off the site, and as nearest neighbours has 2 B at 2.02 Å and 8 Ni at 2.13 to 2.37 Å. By the cell's stress and the host's bulk modulus, each atom of P would swell the crystal by 5.3 Å³, or 64% of a mean atom's volume. For the fixed cell's strain, 0.02 eV has been taken off its energy there. For a large misfit, larger cells changed the heats by up to 0.2 eV in our three tests, and may change them by more. This state has no moments, and no run started with one on the solute.", "On B2 the P would change the volume by +7.1 Å³, and has 2 B at 2.02 to 2.09 Å and 7 Ni at 2.11 to 2.20 Å. On Ni2 it would change the volume by +1.5 Å³, and has 5 B at 2.06 to 2.44 Å and 4 Ni at 2.29 to 2.46 Å. On Ni1 it would change the volume by +3.4 Å³, and has 6 B at 2.03 to 2.82 Å and 7 Ni at 2.21 to 2.71 Å.", "No site between the atoms was calculated. Each cell was relaxed again after the P had been pushed 0.3 Å off its place, so that no symmetry could hold it. That gained no more than 0.02 eV. A lower form may still have been missed. Zero-point motion and the entropy of vibrations are left out."]}, "run_times": {"this_property": ["Choice of a supercell: 1 s on 16 vCPUs (AMD EPYC).", "r²SCAN single point (14 atoms, 1,296 k-points): 20 s on 16 vCPUs (AMD EPYC).", "r²SCAN single point, 10 runs: from 20 s (14 atoms, 1,296 k-points) to 6.3 min (84 atoms, 216 k-points) on 16 vCPUs (AMD EPYC), summing to 34 min.", "r²SCAN relaxation in a fixed cell, 12 runs (84 atoms, 3×3×3 k-mesh): from 81 s (4 steps) to 2.4 min (7 steps) on 16 vCPUs (AMD EPYC), summing to 20 min.", "Together these used 15 vCPU-hours.", "Its runs, timed or not, include those on the perfect crystal, but not any shared ones behind its elements' energies and its competing phases."]}}